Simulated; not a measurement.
{"series": "Ir adatoms on Ir(111), with a solute in a quarter of its top layer", "what_changes": "the solute", "about": "These values are gathered from the members' own records, and the series may have further members that aren't given here. A pair of members is compared in the methods that have both. The methods disagree on it if two put it in opposite orders, each by more than any stated margin, and it's otherwise too close to tell if one is within that margin. Signs are counted likewise. A percentage is null where the mean size is within the margin. Agreement between methods doesn't show that they're right.", "quantities": [{"quantity": "barrier for hopping, in the easiest direction, in eV", "methods_and_checks": [{"for": ["none"], "about": "Plane-wave PAW in the DFT code. Sites and paths were searched on a learned potential that was corrected to each member's first method, and were converged in every semilocal one, while any hybrid's values are single points. A barrier for hopping is the highest saddle on the lowest route that was found from the adatom's lowest site to a copy of it, less that site's energy. On flat faces, mostly of metals, r²SCAN+rVV10's barriers have a median error of 26% against 87 measurements, which misses our mark of 20%."}, {"for": ["Mg", "Al", "Ti", "Cr", "Mn", "Co", "Ni", "Cu", "Zn", "Ga", "Ge", "Zr", "Mo", "Ru", "Pd", "Ag", "In", "Sn", "Ta", "W", "Pt", "Au"], "about": "Plane-wave PAW in the DFT code. Sites and paths were searched on a learned potential that was corrected to each member's first method, and were converged in every semilocal one, while any hybrid's values are single points. A barrier for hopping is the highest saddle on the lowest route that was found from the adatom's lowest site to a copy of it, less that site's energy. On flat faces, mostly of metals, r²SCAN+rVV10's barriers have a median error of 26% against 87 measurements, which misses our mark of 20%. No strained, capped, alloyed or partly covered metal was among them."}], "members": [{"member": "none", "r²SCAN+rVV10": 0.352, "PBEsol": 0.399, "RPBE": 0.367}, {"member": "Mg", "r²SCAN+rVV10": 1.306, "PBEsol": 1.385, "RPBE": 1.275}, {"member": "Al", "r²SCAN+rVV10": 0.338, "PBEsol": 0.366, "RPBE": 0.379}, {"member": "Ti", "r²SCAN+rVV10": 0.383, "PBEsol": 0.428, "RPBE": 0.411}, {"member": "Cr", "note": "Its own record lists a doubt.", "PBEsol": 0.816, "r²SCAN+rVV10": 0.211, "RPBE": 0.464}, {"member": "Mn", "note": "Its own record lists a doubt.", "PBEsol": 0.49, "r²SCAN+rVV10": 0.613, "RPBE": 0.494}, {"member": "Co", "note": "Its own record lists a doubt.", "PBEsol": 0.506, "r²SCAN+rVV10": 0.347, "RPBE": 0.354}, {"member": "Ni", "note": "Its own record lists a doubt.", "PBEsol": 0.73, "r²SCAN+rVV10": 0.623, "RPBE": 0.713}, {"member": "Cu", "r²SCAN+rVV10": 0.901, "PBEsol": 0.932, "RPBE": 0.987}, {"member": "Zn", "note": "Its own record lists a doubt.", "r²SCAN+rVV10": 0.715, "PBEsol": 0.743, "RPBE": 0.77}, {"member": "Ga", "r²SCAN+rVV10": 0.371, "PBEsol": 0.373, "RPBE": 0.332}, {"member": "Ge", "note": "Its own record lists a doubt, and the adatom is only metastable on the surface. A rearranged structure has an adsorption energy of -7.87 eV in r²SCAN+rVV10.", "r²SCAN+rVV10": 0.579, "PBEsol": 0.502, "RPBE": 0.467}, {"member": "Zr", "note": "Its own record lists a doubt.", "r²SCAN+rVV10": 0.822, "PBEsol": 0.838, "RPBE": 0.712}, {"member": "Mo", "r²SCAN+rVV10": 0.814, "PBEsol": 0.864, "RPBE": 0.826}, {"member": "Ru", "r²SCAN+rVV10": 0.383, "PBEsol": 0.478, "RPBE": 0.412}, {"member": "Pd", "r²SCAN+rVV10": 1.274, "PBEsol": 1.297, "RPBE": 1.263}, {"member": "Ag", "r²SCAN+rVV10": 1.742, "PBEsol": 1.748, "RPBE": 1.683}, {"member": "In", "r²SCAN+rVV10": 0.995, "PBEsol": 1.038, "RPBE": 0.906}, {"member": "Sn", "note": "Its own record lists a doubt.", "r²SCAN+rVV10": 0.558, "PBEsol": 0.625, "RPBE": 0.531}, {"member": "Ta", "note": "Its own record lists a doubt.", "r²SCAN+rVV10": 0.601, "PBEsol": 0.629, "RPBE": 0.637}, {"member": "W", "note": "Its own record lists a doubt.", "r²SCAN+rVV10": 1.0, "PBEsol": 1.038, "RPBE": 1.011}, {"member": "Pt", "r²SCAN+rVV10": 0.893, "PBEsol": 0.92, "RPBE": 0.875}, {"member": "Au", "r²SCAN+rVV10": 1.402, "PBEsol": 1.429, "RPBE": 1.363}], "agreement": {"margin": 0.02, "all methods": {"on_each_member's_sign": {"agree": 23, "disagree": 0}, "on_each_pair's_order": {"agree": 213, "disagree": 21, "too_close_to_tell": 19}}, "PBEsol against r²SCAN+rVV10": {"on_each_member's_sign": {"agree": 23, "disagree": 0}, "on_each_pair's_order": {"agree": 217, "disagree": 17, "too_close_to_tell": 19}, "mean_difference": 0.0587, "mean_absolute_difference_as_percent_of_the_mean_size": 10.2, "mean_absolute_difference_in_changes_between_members_as_percent_of_their_mean_size": 22.9}, "RPBE against r²SCAN+rVV10": {"on_each_member's_sign": {"agree": 23, "disagree": 0}, "on_each_pair's_order": {"agree": 226, "disagree": 12, "too_close_to_tell": 15}, "mean_difference": 0.000391, "mean_absolute_difference_as_percent_of_the_mean_size": 7.6, "mean_absolute_difference_in_changes_between_members_as_percent_of_their_mean_size": 19.3}}}, {"quantity": "adsorption energy, in eV", "methods_and_checks": ["Plane-wave PAW in the DFT code. Sites and paths were searched on a learned potential that was corrected to each member's first method, and were converged in every semilocal one, while any hybrid's values are single points. An adsorption energy is from the clean slab and the free atom, and is negative where the atom binds. Against 26 measured adsorption energies of metal atoms, nearly all on metals, r²SCAN+rVV10's median error is 26% (0.53 eV; always guessing the measured median gives 15%), and it binds too strongly in 21. That misses our mark of 10%."], "members": [{"member": "none", "r²SCAN+rVV10": -5.42, "PBEsol": -6.134, "RPBE": -4.722}, {"member": "Mg", "r²SCAN+rVV10": -6.167, "PBEsol": -6.876, "RPBE": -5.465}, {"member": "Al", "r²SCAN+rVV10": -5.734, "PBEsol": -6.411, "RPBE": -5.075}, {"member": "Si", "note": "Its own record lists a doubt.", "r²SCAN+rVV10": -6.259, "PBEsol": -6.947, "RPBE": -5.501}, {"member": "Ti", "r²SCAN+rVV10": -6.024, "PBEsol": -6.73, "RPBE": -5.342}, {"member": "Cr", "note": "Its own record lists a doubt.", "PBEsol": -6.867, "r²SCAN+rVV10": -5.63, "RPBE": -5.176}, {"member": "Mn", "note": "Its own record lists a doubt.", "PBEsol": -6.503, "r²SCAN+rVV10": -5.924, "RPBE": -5.15}, {"member": "Co", "note": "Its own record lists a doubt.", "PBEsol": -6.463, "r²SCAN+rVV10": -5.755, "RPBE": -4.974}, {"member": "Ni", "note": "Its own record lists a doubt.", "PBEsol": -6.607, "r²SCAN+rVV10": -5.858, "RPBE": -5.187}, {"member": "Cu", "r²SCAN+rVV10": -6.014, "PBEsol": -6.708, "RPBE": -5.285}, {"member": "Zn", "note": "Its own record lists a doubt.", "r²SCAN+rVV10": -5.941, "PBEsol": -6.635, "RPBE": -5.216}, {"member": "Ga", "r²SCAN+rVV10": -5.641, "PBEsol": -6.292, "RPBE": -4.899}, {"member": "Ge", "note": "Its own record lists a doubt, and the adatom is only metastable on the surface. A rearranged structure has an adsorption energy of -7.87 eV in r²SCAN+rVV10.", "r²SCAN+rVV10": -5.596, "PBEsol": -6.227, "RPBE": -4.84}, {"member": "Zr", "note": "Its own record lists a doubt.", "r²SCAN+rVV10": -5.888, "PBEsol": -6.6, "RPBE": -5.187}, {"member": "Mo", "r²SCAN+rVV10": -6.097, "PBEsol": -6.817, "RPBE": -5.425}, {"member": "Ru", "r²SCAN+rVV10": -5.51, "PBEsol": -6.261, "RPBE": -4.835}, {"member": "Pd", "r²SCAN+rVV10": -5.847, "PBEsol": -6.532, "RPBE": -5.114}, {"member": "Ag", "r²SCAN+rVV10": -6.034, "PBEsol": -6.668, "RPBE": -5.291}, {"member": "In", "r²SCAN+rVV10": -5.431, "PBEsol": -6.135, "RPBE": -4.728}, {"member": "Sn", "note": "Its own record lists a doubt.", "r²SCAN+rVV10": -5.007, "PBEsol": -5.749, "RPBE": -4.372}, {"member": "Sb", "note": "Its own record lists a doubt, and the adatom is only metastable on the surface. A rearranged structure has an adsorption energy of -8.26 eV in r²SCAN+rVV10.", "r²SCAN+rVV10": -5.078, "PBEsol": -5.751, "RPBE": -4.481}, {"member": "Ta", "note": "Its own record lists a doubt.", "r²SCAN+rVV10": -6.016, "PBEsol": -6.722, "RPBE": -5.356}, {"member": "W", "note": "Its own record lists a doubt.", "r²SCAN+rVV10": -6.207, "PBEsol": -6.911, "RPBE": -5.533}, {"member": "Pt", "r²SCAN+rVV10": -5.565, "PBEsol": -6.259, "RPBE": -4.839}, {"member": "Au", "r²SCAN+rVV10": -5.649, "PBEsol": -6.326, "RPBE": -4.916}, {"member": "Pb", "note": "Its own record lists a doubt, and the adatom is only metastable on the surface. A rearranged structure has an adsorption energy of -8.09 eV in r²SCAN+rVV10.", "r²SCAN+rVV10": -5.302, "PBEsol": -6.035, "RPBE": -4.717}, {"member": "Bi", "note": "Its own record lists a doubt, and the adatom is only metastable on the surface. A rearranged structure has an adsorption energy of -8.83 eV in r²SCAN+rVV10.", "r²SCAN+rVV10": -5.359, "PBEsol": -6.094, "RPBE": -4.673}], "agreement": {"margin": 0.02, "all methods": {"on_each_member's_sign": {"agree": 27, "disagree": 0}, "on_each_pair's_order": {"agree": 313, "disagree": 20, "too_close_to_tell": 18}}, "PBEsol against r²SCAN+rVV10": {"on_each_member's_sign": {"agree": 27, "disagree": 0}, "on_each_pair's_order": {"agree": 318, "disagree": 17, "too_close_to_tell": 16}, "mean_difference": -0.715, "mean_absolute_difference_as_percent_of_the_mean_size": 12.5, "mean_absolute_difference_in_changes_between_members_as_percent_of_their_mean_size": 20.6}, "RPBE against r²SCAN+rVV10": {"on_each_member's_sign": {"agree": 27, "disagree": 0}, "on_each_pair's_order": {"agree": 322, "disagree": 9, "too_close_to_tell": 20}, "mean_difference": 0.691, "mean_absolute_difference_as_percent_of_the_mean_size": 12.0, "mean_absolute_difference_in_changes_between_members_as_percent_of_their_mean_size": 18.3}}}, {"quantity": "barrier for exchange with a surface atom, in eV", "methods_and_checks": ["Plane-wave PAW in the DFT code. Sites and paths were searched on a learned potential that was corrected to each member's first method, and were converged in every semilocal one, while any hybrid's values are single points. In an exchange the adatom takes a surface atom's place, and that atom becomes the adatom. On flat faces, mostly of metals, r²SCAN+rVV10's barriers have a median error of 26% against 87 measurements, which misses our mark of 20%. No strained, capped, alloyed or partly covered metal was among them."], "members": [{"member": "Mg", "r²SCAN+rVV10": 1.123, "PBEsol": 1.184, "RPBE": 0.955}, {"member": "Si", "note": "Its own record lists a doubt.", "r²SCAN+rVV10": 0.272, "PBEsol": 0.384, "RPBE": 0.329}, {"member": "Ni", "note": "Its own record lists a doubt.", "RPBE": 1.357}, {"member": "Cu", "r²SCAN+rVV10": 1.345, "PBEsol": 1.538, "RPBE": 1.182}, {"member": "Zn", "note": "Its own record lists a doubt.", "r²SCAN+rVV10": 1.175, "PBEsol": 1.215, "RPBE": 1.147}, {"member": "Ga", "r²SCAN+rVV10": 0.579, "PBEsol": 0.644, "RPBE": 0.582}, {"member": "Ge", "note": "Its own record lists a doubt, and the adatom is only metastable on the surface. A rearranged structure has an adsorption energy of -7.87 eV in r²SCAN+rVV10.", "r²SCAN+rVV10": 0.129, "PBEsol": 0.188, "RPBE": 0.185}, {"member": "Zr", "note": "Its own record lists a doubt.", "r²SCAN+rVV10": 1.241, "PBEsol": 1.272, "RPBE": 1.055}, {"member": "Pd", "r²SCAN+rVV10": 1.467, "PBEsol": 1.662, "RPBE": 1.298}, {"member": "Ag", "r²SCAN+rVV10": 1.085, "PBEsol": 1.305, "RPBE": 0.942}, {"member": "In", "r²SCAN+rVV10": 1.184, "PBEsol": 1.223, "RPBE": 1.053}, {"member": "Sn", "note": "Its own record lists a doubt.", "r²SCAN+rVV10": 0.615, "PBEsol": 0.725, "RPBE": 0.572}, {"member": "Au", "r²SCAN+rVV10": 1.353, "PBEsol": 1.53, "RPBE": 1.171}], "agreement": {"margin": 0.02, "all methods": {"on_each_member's_sign": {"agree": 12, "disagree": 0}, "on_each_pair's_order": {"agree": 57, "disagree": 5, "too_close_to_tell": 4}}, "r²SCAN+rVV10 against RPBE": {"on_each_member's_sign": {"agree": 12, "disagree": 0}, "on_each_pair's_order": {"agree": 60, "disagree": 1, "too_close_to_tell": 5}, "mean_difference": 0.0914, "mean_absolute_difference_as_percent_of_the_mean_size": 12.7, "mean_absolute_difference_in_changes_between_members_as_percent_of_their_mean_size": 25.9}, "PBEsol against RPBE": {"on_each_member's_sign": {"agree": 12, "disagree": 0}, "on_each_pair's_order": {"agree": 57, "disagree": 4, "too_close_to_tell": 5}, "mean_difference": 0.2, "mean_absolute_difference_as_percent_of_the_mean_size": 22.9, "mean_absolute_difference_in_changes_between_members_as_percent_of_their_mean_size": 38.5}}}]}